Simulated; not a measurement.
{"formula": "Cs3Zr2P5S18", "space_group": "Cc", "property": "spin–orbit splittings at the band edges", "method": {"name": "r²SCAN with spin–orbit coupling", "program": "dft", "known_error": "In our tests on 11 semiconductors with no atom heavier than tellurium, r²SCAN's split-off energies were typically 5% under the measured ones (in Carrier and Wei, arXiv:cond-mat/0403409), while its gaps are usually too narrow, and its spin splittings have had only one test against measurement (Sakano et al., arXiv:1205.3005)."}, "notes": ["The bands, and so the gap, were made self-consistent with spin–orbit coupling, with no atom moved.", "Coordinates of k are in the reciprocal axes of the conventional cell.", "The remaining notes are on the crystal's structure and ground state.", "The gap in r²SCAN+rVV10 is typically 20 to 30% too narrow, by our tests."], "structure": {"cell": {"a": 9.337, "b": 9.934, "c": 34.021, "beta": 94.42}, "sites": [["Cs", "4a", 0, 0.0974, 0], ["Cs", "4a", 0.0093, 0.3961, 0.205], ["Cs", "4a", 0.4231, 0.1349, 0.891], ["Zr", "4a", 0.0641, 0.0829, 0.7909], ["Zr", "4a", 0.4548, 0.2948, 0.0997], ["P", "4a", 0.0303, 0.2432, 0.8752], ["P", "4a", 0.0373, 0.1453, 0.6948], ["P", "4a", 0.0937, 0.2769, 0.5152], ["P", "4a", 0.1607, 0.4667, 0.0806], ["P", "4a", 0.2401, 0.1945, 0.3104], ["S", "4a", 0.0232, 0.1841, 0.3052], ["S", "4a", 0.0355, 0.0413, 0.8666], ["S", "4a", 0.1058, 0.3193, 0.9259], ["S", "4a", 0.1192, 0.3146, 0.8266], ["S", "4a", 0.1317, 0.4918, 0.5191], ["S", "4a", 0.1495, 0.2533, 0.7383], ["S", "4a", 0.158, 0.1092, 0.6485], ["S", "4a", 0.1636, 0.2648, 0.0869], ["S", "4a", 0.1631, 0.2252, 0.4641], ["S", "4a", 0.1917, 0.1822, 0.5629], ["S", "4a", 0.2946, 0.3592, 0.2798], ["S", "4a", 0.3025, 0.2075, 0.3715], ["S", "4a", 0.3202, 0.0172, 0.291], ["S", "4a", 0.3576, 0.4617, 0.6004], ["S", "4a", 0.3622, 0.2535, 0.1708], ["S", "4a", 0.3828, 0.2475, 0.0242], ["S", "4a", 0.4858, 0.4722, 0.7227], ["S", "4a", 0.4959, 0.0384, 0.11]], "relaxed_in": "r²SCAN+rVV10", "starting_structure": "a measured one from the Crystallography Open Database"}, "values": {"r²SCAN_gap_without_the_coupling_eV": 2.23, "r²SCAN_gap_with_the_coupling_eV": 2.23, "valence_top_at": "zone-boundary point k = (0, 1, 0)", "conduction_bottom_at": "zone-boundary point k = (0.5, 0.5, −0.5)", "valence_spin_splitting_meV": 0, "valence_spin_splitting_coefficient_α_eV_Å": "under 0.05", "conduction_spin_splitting_meV": 0, "conduction_spin_splitting_coefficient_α_eV_Å": "under 0.05"}, "ground_state": {"method": "r²SCAN+rVV10", "program": "dft", "energy_above_hull_meV_per_atom": 0, "magnetic_order": "none"}, "notes_on_the_results": {"notes": ["Without the coupling, neither edge is a threefold level that lies clear of the other bands, so no split-off energy is given.", "Spins at the valence edge: the band's two branches lie within 1 meV of each other. Near the zone-boundary point k = (0, 1, 0) they have no splitting that is linear in k, or one with a coefficient under 0.05 eV Å. The fit gives about 0.019, which is too small to be resolved here.", "Spins at the conduction edge: the band's two branches lie within 1 meV of each other. Near the zone-boundary point k = (0.5, 0.5, −0.5) they have no splitting that is linear in k, or one with a coefficient under 0.05 eV Å. The fit gives about 0.009, which is too small to be resolved here."]}, "run_times": {"this_property": ["r²SCAN single point, 2 runs (56 atoms): 15 s (15 k-points) and 27 s (32 k-points) on 16 vCPUs (AMD EPYC).", "r²SCAN single point with band energies, 2 runs (56 atoms, 15 k-points, bands at 26 k-points): 50 to 56 s each on 16 vCPUs (AMD EPYC).", "r²SCAN+SOC single point with band energies (56 atoms, 15 k-points, with a search for the band edges over many further k-points): 9.5 min on 16 vCPUs (AMD EPYC).", "Together these used 3.2 vCPU-hours."]}}